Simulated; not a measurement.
{"formula": "Fe5Pt", "space_group": "P4/mmm", "property": "optical response and colour of a metal", "method": {"name": "r²SCAN", "program": "dft", "known_error": "In our tests on 21 metals, its reflectance near 633 nm missed the measured one by 4 percentage points in the median, but by 19 to 28 in copper, TiN and AuAl₂, and in an earlier test by 38 in VN."}, "notes": ["The spectrum is that of independent particles, without local fields or spin–orbit coupling. The free electrons' damping isn't calculated, but taken as 0.1 eV. The transitions between bands are smeared by 0.1 eV, and their lifetimes, which would smooth peaks and dips, are left out.", "A reflectance is a flat surface's at normal incidence, and the colour is that of its mirror reflection in daylight. They and ε are means over polarisations. The film is free-standing and has that mean ε, and the sunlight is AM1.5G. The sphere is far smaller than the wavelength, and a value for a range is a mean over photon energy.", "These are the figures of the magnetic order that is given, and can change much with that order. The plasma energy and colour can be far off if the moments are false.", "The lowest plasmon is taken as the first energy at which ε₁ rises through zero with an ε₂ under 2, or under 5 if that zero is sharp.", "The remaining notes are on the crystal's structure and ground state.", "r²SCAN puts the magnetic metals Cr, Fe and Co too low in energy beside many of their compounds, so one that has been made can seem unstable, most of all where that element is among its competing phases.", "r²SCAN can give a metal moments that are too large, or that the real one lacks, and can choose the wrong order."], "values": {"unscreened_plasma_energy_of_free_electrons_eV": 5.8, "least_unscreened_plasma_energy_over_polarisations_eV": 5.69, "polarisation_of_plasmon_and_onset": "none, as they are those of the mean ε", "lowest_plasmon_eV": null, "interband_onset_eV": null, "reflectance_percent": {"450 nm": 52, "550 nm": 57, "633 nm": 61, "650 nm": 60}, "permittivity_at_633_nm": {"ε1": -5.6, "ε2": 23}, "interband_ε2": {"0.5 eV": 56, "0.75 eV": 38, "1 eV": 28, "1.25 eV": 26, "1.5 eV": 23, "2 eV": 22, "3 eV": 14, "5 eV": 6.2}, "plasmonic_quality_−ε1/ε2_at_633_nm": 0.25, "colour_CIELAB": {"L*": 81, "a*": 2, "b*": 5, "C*": 6}, "sunlight_absorbed_by_an_opaque_piece_percent": 36, "daylight_through_a_10_nm_film_percent": 23, "width_of_hyperbolic_range_eV": 0.0, "absorption_of_a_small_sphere_in_water_um2_per_um3": {"400 to 700 nm": 15, "700 to 1350 nm": 5.1}, "mean_interband_ε2_from_800_to_2500_nm": 32}, "structure": {"cell": {"a": 2.889, "c": 8.983}, "sites": [["Fe", "1a", 0, 0, 0], ["Fe", "2g", 0, 0, 0.3143], ["Fe", "2h", 0.5, 0.5, 0.1589], ["Pt", "1d", 0.5, 0.5, 0.5]], "relaxed_in": "r²SCAN", "starting_structure": "a calculated one from the Alexandria database"}, "ground_state": {"method": "r²SCAN", "program": "dft", "energy_above_hull_meV_per_atom": 33, "magnetic_order": "ferromagnetic"}, "notes_on_the_results": {"notes": ["The DFT code found the electrons' ground state again for the spectrum, with its own PAW datasets, at the structure that an earlier build had relaxed. The spectrum's ε₁ includes, at each photon energy, the part from the empty bands above those that are summed, and from the atoms' cores where their datasets allow that.", "The free electrons' plasma energy is 5.80 eV (5.7 across c and 6.0 along c). The mean ε₁ first rises through zero at 8.76 eV, but with an ε₂ of 2.9 that is too damped to count as a plasmon. With such a loss a zero counts only if its width is under a fifth of its energy, and this one's width is 3.69 eV. The mean ε has no plasmon up to 24 eV.", "The mean ε₂ of the transitions between bands is already over 1 at 0.3 eV, the lowest energy that is looked at, so no onset is given.", "At 633 nm, depending on the polarisation, it reflects 62% across c and 59% along c, a contrast of 3 points.", "The absorption of a small sphere of it in water has no strong, clear peak between 0.5 and 5 eV, but rises to 87 μm² per μm³ by 5 eV. The sphere's plasmon needs ε₁ near −3.5 and a small ε₂.", "From 2.72 eV to 3.26 eV, ε₁ is negative for one polarisation and positive for another. But to count as hyperbolic it has to be larger in size than ε₂ in both, and no such range is 0.05 eV wide. Within that stretch it comes nearest at 2.96 eV, where ε is −3.4 + 15i across c and 1.7 + 15i along c.", "The remaining notes are on the crystal's structure and ground state.", "The crystal lies 33 meV per atom above another structure of this formula, one from Alexandria in space group Cmmm."]}, "run_times": {"this_property": ["r²SCAN single point with independent-particle optics (6 atoms, 1,152 k-points, 55 empty bands, k·p interpolation between the k-points, spin-polarised): 1.8 min on 16 vCPUs (Intel Xeon)."]}}